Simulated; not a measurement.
{"series": "The ions of WCl₃₋ₙ(OH)ₙ, in the gas", "what_changes": "the number of Cl ligands that OH replaces, n", "about": "These values are gathered from the members' own records, and the series may have further members that aren't given here. A pair of members is compared in the methods that have both. The methods disagree on it if two put it in opposite orders, each by more than any stated margin, and it's otherwise too close to tell if one is within that margin. Signs are counted likewise. A percentage is null where the mean size is within the margin. Agreement between methods doesn't show that they're right.", "quantities": [{"quantity": "the vertical ionisation energy, in eV", "methods_and_checks": ["Single points in PySCF, in a triple-zeta basis with diffuse functions (quadruple zeta for CCSD(T)), on ωB97X-D3(BJ) structures, with a shared spin–orbit shift and, unless the value is vertical, zero-point energy. A member may never have been made. The check that follows covers only the members that are marked as within it. On 24 measured vertical ionisation energies of transition metals' compounds (d⁰ and d¹⁰ halides and oxides, metallocenes and two carbonyls), ωB97M-V is off by a mean of 0.22 eV (2.3%), which passes the limit of 5% that was set beforehand, as do its trends."], "members": [{"member": "WCl3", "ωB97M-V": 8.54, "PBE0-D3(BJ)": 8.47, "r²SCAN-D4": 8.28, "B2GP-PLYP-D3(BJ)": 8.34, "CCSD(T)": 8.43}, {"member": "WCl2(OH)", "ωB97M-V": 8.31, "PBE0-D3(BJ)": 8.25, "r²SCAN-D4": 8.06, "B2GP-PLYP-D3(BJ)": 8.13, "CCSD(T)": 8.22}, {"member": "W(OH)3", "note": "The doublet of W(OH)3 lies too close to its quartet to be sure of its spin.", "ωB97M-V": 7.68, "PBE0-D3(BJ)": 7.7, "r²SCAN-D4": 7.55, "B2GP-PLYP-D3(BJ)": 7.59, "CCSD(T)": 7.67}], "agreement": {"margin": 0.05, "all methods": {"on_each_member's_sign": {"agree": 3, "disagree": 0}, "on_each_pair's_order": {"agree": 3, "disagree": 0}}, "PBE0-D3(BJ) against ωB97M-V": {"on_each_member's_sign": {"agree": 3, "disagree": 0}, "on_each_pair's_order": {"agree": 3, "disagree": 0}, "mean_difference": -0.0367, "mean_absolute_difference_as_percent_of_the_mean_size": 0.6, "mean_absolute_difference_in_changes_between_members_as_percent_of_their_mean_size": 10.5}, "r²SCAN-D4 against ωB97M-V": {"on_each_member's_sign": {"agree": 3, "disagree": 0}, "on_each_pair's_order": {"agree": 3, "disagree": 0}, "mean_difference": -0.213, "mean_absolute_difference_as_percent_of_the_mean_size": 2.6, "mean_absolute_difference_in_changes_between_members_as_percent_of_their_mean_size": 15.1}, "B2GP-PLYP-D3(BJ) against ωB97M-V": {"on_each_member's_sign": {"agree": 3, "disagree": 0}, "on_each_pair's_order": {"agree": 3, "disagree": 0}, "mean_difference": -0.157, "mean_absolute_difference_as_percent_of_the_mean_size": 1.9, "mean_absolute_difference_in_changes_between_members_as_percent_of_their_mean_size": 12.8}, "CCSD(T) against ωB97M-V": {"on_each_member's_sign": {"agree": 3, "disagree": 0}, "on_each_pair's_order": {"agree": 3, "disagree": 0}, "mean_difference": -0.07, "mean_absolute_difference_as_percent_of_the_mean_size": 0.9, "mean_absolute_difference_in_changes_between_members_as_percent_of_their_mean_size": 11.6}}}, {"quantity": "the adiabatic ionisation energy, in eV", "methods_and_checks": ["Single points in PySCF, in a triple-zeta basis with diffuse functions (quadruple zeta for CCSD(T)), on ωB97X-D3(BJ) structures, with a shared spin–orbit shift and, unless the value is vertical, zero-point energy. A member may never have been made. Each ion has the lowest form that any start reached. Other isomers weren't searched for, and may lie lower. The check that follows covers only the members that are marked as within it. On 23 measured adiabatic ionisation energies of transition metals' compounds (small oxides, carbonyls, Cp compounds and three monofluorides), ωB97M-V is off by a mean of 0.22 eV (2.9%), which passes the limit of 5% that was set beforehand, as do its trends."], "members": [{"member": "WCl3", "note": "The singlet of WCl3⁺ lies too close to its triplet to be sure of its spin.", "ωB97M-V": 8.31, "PBE0-D3(BJ)": 8.22, "r²SCAN-D4": 8.07, "B2GP-PLYP-D3(BJ)": 8.13, "CCSD(T)": 8.25}, {"member": "WCl2(OH)", "note": "The singlet of WCl2(OH)⁺ lies too close to its triplet to be sure of its spin.", "ωB97M-V": 7.7, "PBE0-D3(BJ)": 7.67, "r²SCAN-D4": 7.54, "B2GP-PLYP-D3(BJ)": 7.58, "CCSD(T)": 7.69}, {"member": "W(OH)3", "note": "The doublet of W(OH)3 lies too close to its quartet to be sure of its spin.", "ωB97M-V": 6.21, "PBE0-D3(BJ)": 6.46, "r²SCAN-D4": 6.38, "B2GP-PLYP-D3(BJ)": 6.19, "CCSD(T)": 6.3}], "agreement": {"margin": 0.05, "all methods": {"on_each_member's_sign": {"agree": 3, "disagree": 0}, "on_each_pair's_order": {"agree": 3, "disagree": 0}}, "PBE0-D3(BJ) against ωB97M-V": {"on_each_member's_sign": {"agree": 3, "disagree": 0}, "on_each_pair's_order": {"agree": 3, "disagree": 0}, "mean_difference": 0.0433, "mean_absolute_difference_as_percent_of_the_mean_size": 1.7, "mean_absolute_difference_in_changes_between_members_as_percent_of_their_mean_size": 16.2}, "r²SCAN-D4 against ωB97M-V": {"on_each_member's_sign": {"agree": 3, "disagree": 0}, "on_each_pair's_order": {"agree": 3, "disagree": 0}, "mean_difference": -0.0767, "mean_absolute_difference_as_percent_of_the_mean_size": 2.6, "mean_absolute_difference_in_changes_between_members_as_percent_of_their_mean_size": 19.5}, "B2GP-PLYP-D3(BJ) against ωB97M-V": {"on_each_member's_sign": {"agree": 3, "disagree": 0}, "on_each_pair's_order": {"agree": 3, "disagree": 0}, "mean_difference": -0.107, "mean_absolute_difference_as_percent_of_the_mean_size": 1.4, "mean_absolute_difference_in_changes_between_members_as_percent_of_their_mean_size": 7.6}, "CCSD(T) against ωB97M-V": {"on_each_member's_sign": {"agree": 3, "disagree": 0}, "on_each_pair's_order": {"agree": 3, "disagree": 0}, "mean_difference": 0.00667, "mean_absolute_difference_as_percent_of_the_mean_size": 0.7, "mean_absolute_difference_in_changes_between_members_as_percent_of_their_mean_size": 7.1}}}, {"quantity": "the adiabatic electron affinity, in eV", "methods_and_checks": ["Single points in PySCF, in a triple-zeta basis with diffuse functions (quadruple zeta for CCSD(T)), on ωB97X-D3(BJ) structures, with a shared spin–orbit shift and, unless the value is vertical, zero-point energy. A member may never have been made. Each ion has the lowest form that any start reached. Other isomers weren't searched for, and may lie lower. The check that follows covers only the members that are marked as within it. On 36 measured adiabatic electron affinities of transition metals' compounds (mostly oxides and carbonyls, with only two halides), ωB97M-V is off by a mean of 0.20 eV (9.8%), which passes the limit of 12% that was set beforehand, as do its trends."], "members": [{"member": "WCl3", "ωB97M-V": 1.84, "PBE0-D3(BJ)": 1.79, "r²SCAN-D4": 1.73, "B2GP-PLYP-D3(BJ)": 1.74, "CCSD(T)": 1.85}, {"member": "WCl2(OH)", "note": "The methods disagree on the spin of WCl2(OH)⁻: the quintet is lower in PBE0-D3(BJ) and r²SCAN-D4, by up to 0.08 eV. The relaxed WCl2(OH)⁻ is taken as the triplet in every method.", "ωB97M-V": 1.26, "PBE0-D3(BJ)": 1.11, "r²SCAN-D4": 1.14, "B2GP-PLYP-D3(BJ)": 1.3, "CCSD(T)": 1.36}, {"member": "W(OH)3", "note": "The doublet of W(OH)3 lies too close to its quartet to be sure of its spin. In the reference determinant of B2GP-PLYP-D3(BJ), W(OH)3⁻ is a mixture of spins (⟨S²⟩ is 2.36, against 2.00 for a pure triplet), which makes B2GP-PLYP-D3(BJ) less sure.", "ωB97M-V": 0.84, "PBE0-D3(BJ)": 0.75, "r²SCAN-D4": 0.79, "B2GP-PLYP-D3(BJ)": 0.82, "CCSD(T)": 0.98}], "agreement": {"margin": 0.05, "all methods": {"on_each_member's_sign": {"agree": 3, "disagree": 0}, "on_each_pair's_order": {"agree": 3, "disagree": 0}}, "PBE0-D3(BJ) against ωB97M-V": {"on_each_member's_sign": {"agree": 3, "disagree": 0}, "on_each_pair's_order": {"agree": 3, "disagree": 0}, "mean_difference": -0.0967, "mean_absolute_difference_as_percent_of_the_mean_size": 7.4, "mean_absolute_difference_in_changes_between_members_as_percent_of_their_mean_size": 10.0}, "r²SCAN-D4 against ωB97M-V": {"on_each_member's_sign": {"agree": 3, "disagree": 0}, "on_each_pair's_order": {"agree": 3, "disagree": 0}, "mean_difference": -0.0933, "mean_absolute_difference_as_percent_of_the_mean_size": 7.1, "mean_absolute_difference_in_changes_between_members_as_percent_of_their_mean_size": 7.0}, "B2GP-PLYP-D3(BJ) against ωB97M-V": {"on_each_member's_sign": {"agree": 3, "disagree": 0}, "on_each_pair's_order": {"agree": 3, "disagree": 0}, "mean_difference": -0.0267, "mean_absolute_difference_as_percent_of_the_mean_size": 4.1, "mean_absolute_difference_in_changes_between_members_as_percent_of_their_mean_size": 14.0}, "CCSD(T) against ωB97M-V": {"on_each_member's_sign": {"agree": 3, "disagree": 0}, "on_each_pair's_order": {"agree": 3, "disagree": 0}, "mean_difference": 0.0833, "mean_absolute_difference_as_percent_of_the_mean_size": 6.3, "mean_absolute_difference_in_changes_between_members_as_percent_of_their_mean_size": 13.0}}}, {"quantity": "the peak of the total cross section for ionisation by electrons, in Å²", "methods_and_checks": ["The binary-encounter-Bethe (BEB) model, on PySCF's Hartree–Fock orbitals with its threshold moved to DFT's ionisation energy, or on G₀W₀'s levels from ωB97X-D3(BJ). Both have core potentials beyond Ne. On 1 measured peak cross section of a transition metal's compound, BEB on Hartree–Fock's levels is off by 0.30 Å² (2.0%), but that is too few to judge."], "members": [{"member": "WCl3", "BEB on Hartree–Fock's levels": 13.7, "BEB on G₀W₀'s levels": 15.6}, {"member": "WCl2(OH)", "BEB on Hartree–Fock's levels": 12.3, "BEB on G₀W₀'s levels": 14.4}, {"member": "W(OH)3", "note": "The doublet of W(OH)3 lies too close to its quartet to be sure of its spin.", "BEB on Hartree–Fock's levels": 10.5, "BEB on G₀W₀'s levels": 12.2}], "agreement": {"BEB on G₀W₀'s levels against BEB on Hartree–Fock's levels": {"on_each_member's_sign": {"agree": 3, "disagree": 0}, "on_each_pair's_order": {"agree": 3, "disagree": 0}, "mean_difference": 1.9, "mean_absolute_difference_as_percent_of_the_mean_size": 15.6, "mean_absolute_difference_in_changes_between_members_as_percent_of_their_mean_size": 12.5}}}, {"quantity": "the mean static electronic polarisability, in Å³", "methods_and_checks": ["ωB97M-V without its VV10 term, in PySCF, with all electrons in x2c-TZVPPall and diffuse functions. The polarisability is the electronic part alone, from the dipole in small static fields. The check that follows covers only the members that are marked as within it. On 16 measured polarisabilities (of hydrides, halides, three metallocenes and OsO4), ωB97M-V is off by a mean of 0.31 Å³ (3.6%), which passes the limit of 6% that was set beforehand, as do its trends."], "members": [{"member": "WCl3", "ωB97M-V": 12.3}, {"member": "WCl2(OH)", "ωB97M-V": 11.0}, {"member": "W(OH)3", "note": "The doublet of W(OH)3 lies too close to its quartet to be sure of its spin.", "ωB97M-V": 8.37}]}]}